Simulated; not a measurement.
{"material": "amorphous P₅Se₅₁S₄₄", "nominal_atomic_percent": {"P": 5.0, "S": 44.0, "Se": 51.0}, "how_its_cells_were_made": "A learned potential (a NEP) cooled 6 melts of about 100 atoms (starting temperature 1200 K) at 0.7 K/ps, under 0.3 GPa, and another, PET-MAD, annealed them. VASP, in r²SCAN+rVV10 without spin, then relaxed each glass's atoms and volume at 0 K. The melts were cooled under a load, which was chosen to bring six trial glasses near their measured densities. So fast a quench leaves more disorder than a real glass has, and the composition may really crystallise or unmix.", "cells": 6, "density": {"method": "The volume that VASP's r²SCAN+rVV10 gave after the learned potential's quench.", "known_error": "It was about 4% under the measured density in 32 chalcogenide glasses and films.", "g_per_cm3": 3.19}, "thermal_conductivity": {"method": "Calculated by the harmonic theory of Allen and Feldman, in r²SCAN+rVV10 without spin, by our plane-wave PAW DFT code. That relaxed each cell's atoms again at its volume, to 0.003 eV/Å, and found its force constants by perturbation theory, at 300 eV and Γ. They were interpolated to 4×4×4 wavevectors, with the long-ranged forces of the Born charges. A mode's diffusivity sums its couplings to the others by the heat flux, and we gave that sum's delta function a Gaussian's standard deviation of 0.45 to 0.5 meV, which is four spacings of the lower half of the modes. The modes have Bose–Einstein statistics, and the structure is frozen at every temperature. Anharmonicity, the long free paths of sound waves, any electrons' heat and a film's interfaces are left out.", "known_error": "It usually reads low, and it failed its check on changes. For about 35 chalcogenide glasses and films at room temperature, it gave a median of about 0.75 of the measured value, and 0.6 to 1.15 for eight in ten. Most bulk selenides read about 0.7, as did Ge₂Sb₂Te₅, the best-measured film, while one laboratory's films and two Te-rich glasses mostly read high. It followed the changes among bulk Ge–Ga–Se glasses, but among like tellurides it did worse than assuming none. Other temperatures are unchecked, and many such glasses soften or crystallise below 600 K.", "numerical_tests": "In tests on about ten chalcogenide cells, another k-point moved the value at 300 K by up to 4%, and the recommended 500 eV by about 1% at most. Leaving out the Born charges' forces lowered it by 2 to 6%. VASP's force constants, with our own sum, gave 7% more in one cell. Twice the atoms moved GeSe₂'s by −1 ± 3%.", "cautions": ["Some of these results are doubtful; see the notes after them."], "at_300_k_w_per_m_k": 0.127, "its_standard_error_over_the_cells": 0.004, "by_cell_at_300_k_w_per_m_k": {"1": 0.122, "2": 0.115, "3": 0.128, "4": 0.14, "5": 0.121, "6": 0.134}, "thermal_diffusivity_at_300_k_mm2_per_s": 0.0977, "by_temperature_w_per_m_k": {"100 K": 0.118, "150 K": 0.123, "200 K": 0.125, "250 K": 0.126, "300 K": 0.127, "400 K": 0.127, "500 K": 0.128, "600 K": 0.128}, "notes_on_the_results": {"cautions": ["In cells 4 and 6, some interpolated modes away from Γ are imaginary, and are left out."]}}, "minimum_thermal_conductivity": {"method": "Cahill and Pohl's formula, for comparison, with the speeds of sound from Voigt's averages of VASP's r²SCAN+rVV10 elastic constants. For those a learned potential proposed how the ions follow a strain.", "known_error": "It reads high. For about 35 chalcogenides, the value at 300 K was a median 1.3 times the measured one, and 1.1 to 2.1 for eight in ten. Such cells' Young's moduli average about 14% under the measured ones, so the speeds are probably a little low.", "longitudinal_and_transverse_speeds_km_per_s": [2.22, 1.17], "at_300_k_w_per_m_k": 0.26, "at_high_temperature_w_per_m_k": 0.27}, "thermodynamics": {"method": "Our harmonic sums over the same r²SCAN+rVV10 modes of our DFT code, at constant volume.", "known_error": "They weren't checked against measurements. They leave out anharmonicity, expansion, the glass transition and the configurational entropy.", "heat_capacity_j_per_g_k": {"100 K": 0.274, "150 K": 0.334, "200 K": 0.37, "250 K": 0.392, "300 K": 0.406, "400 K": 0.422, "500 K": 0.43, "600 K": 0.435}, "vibrational_entropy_at_300_k_j_per_k_and_mole_of_atoms": 38.4, "zero_point_energy_mev_per_atom": 34.3}, "vibrations": {"method": "Our sums over the same harmonic r²SCAN+rVV10 modes and Allen–Feldman diffusivities of our DFT code, with the cells pooled. A participation ratio is 1 where all atoms share a mode's energy equally.", "known_error": "They weren't checked against measurements. In four cells of various glasses, VASP's wavenumbers agreed within about 5 cm⁻¹ (root mean square). So small a cell describes the lowest band poorly, and overstates a localised mode's participation ratio.", "columns": ["per cent of the modes", "their mean diffusivity in mm²/s", "per cent of the conductivity at 300 K", "their mean participation ratio at Γ", "per cent of the infrared intensity at Γ, by the Born charges of every cell"], "by_wavenumber_per_cm": {"0 to 50": [18.4, 0.273, 56.3, 0.41, 1.1], "50 to 100": [19.9, 0.135, 29.9, 0.38, 3.5], "100 to 150": [13.4, 0.063, 9.2, 0.25, 5.3], "150 to 200": [9.8, 0.024, 2.5, 0.13, 5.9], "200 to 250": [8.8, 0.009, 0.8, 0.07, 6.4], "250 to 300": [5.8, 0.004, 0.3, 0.05, 4.6], "300 to 350": [7.8, 0.006, 0.4, 0.05, 9.0], "350 to 400": [7.5, 0.005, 0.3, 0.05, 10.2], "400 to 450": [3.6, 0.003, 0.1, 0.04, 16.3], "450 to 500": [3.2, 0.003, 0.1, 0.04, 11.7], "500 to 550": [0.9, 0.001, 0.0, 0.03, 4.9], "550 to 600": [0.2, 0.001, 0.0, 0.02, 1.3], "600 to 650": [0.1, 0.007, 0.0, 0.02, 3.1], "650 to 700": [0.8, 0.004, 0.0, 0.02, 16.8]}}, "dielectric_response": {"method": "Perturbation theory in r²SCAN+rVV10 by our DFT code, on one shifted k-point, with the ions' part from the harmonic modes at Γ. One soft mode can dominate that part in a cell, so these are medians over every cell.", "known_error": "These weren't checked against measurements, and defect levels in a quenched cell's gap can inflate them. In 99 chalcogenide cells the electronic constant was a median 6% above that of a method in VASP, and the static one 9%. In cell 3, the program warned that the k-points may be too few for this response.", "electronic_dielectric_constant": 5.88, "static_dielectric_constant": 7.29, "mean_born_charges_e": {"P": 1.95, "S": -0.31, "Se": 0.1}}, "run_times": ["r²SCAN+rVV10 relaxation, perturbation theory with a field and Allen–Feldman sums in our DFT code, 6 runs (97 to 101 atoms): 670 to 1,070 s each on 16 vCPUs (AMD EPYC)."]}